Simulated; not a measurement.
{"molecule": "CH3CHF2", "what": "How 1,1-difluoroethane ionises, takes up an electron and breaks into ions, in the gas", "formula": "C2H4F2", "smiles": "CC(F)F", "about": "Each species is calculated as one molecule in vacuum, in its lowest form found. Molecules are chosen to fill series, and some have never been made.", "series": ["The ions of fluoroethanes, in the gas", "Ions by the loss of F from fluoroethanes, in the gas", "Ions by the loss of CH3 from fluoroethanes, in the gas", "Ions by the loss of H from fluoroethanes, in the gas"], "method": {"program": "PySCF 2.15.1, with density fitting. Our own code converges most of its orbitals, by direct minimisation, moves the atoms, and does some of its sums in a faster order.", "structures": "Relaxed in ωB97X-D3(BJ) and def2-TZVP (def2-SVP on C and H past 12 atoms), with core potentials beyond Kr, and with diffuse s and p functions for an anion. Differences of its forces gave the harmonic vibrations. Hirshfeld's charges and spins rest on spherical, spin-restricted Hartree–Fock atoms in their ground configurations, with fractional fillings.", "search": "A neutral's shapes, conformers and spins were searched with the learned potential OrbMol-v2, and then with DFT. Each ion was relaxed in its likely spins, first in def2-SVP, from the neutral's structure, from forms that the potential proposed and, with up to 8 atoms, from stretched and bent ones. It's the lowest form that any start reached, even if its bonds changed. Other isomers weren't searched for, and may lie lower.", "energies": "Differences of single points on those structures, with all electrons and scalar relativity (X2C), in x2c-TZVPPall with diffuse s, p and d functions (on H, x2c-TZVPall with a diffuse s). Each electronic state is the lowest found in ωB97X-D3(BJ), and the other methods start from it. Open shells are unrestricted, and so is a singlet where that was found to lower it. The main method is ωB97M-V, whose VV10 term is added after convergence, and B2GP-PLYP is a double hybrid. Each species has the spin that is lowest in ωB97M-V, unless all three other functionals put another lower. PBE0, and r²SCAN more so, tend to spread a hole or an extra electron too widely, which makes such ions too stable. An anion counts only if it holds its electron, in ωB97M-V and at its own structure, since the energy of one that doesn't depends on the basis.", "CCSD(T)": "On BHandHLYP's determinant of the same state, in x2c-QZVPPall with diffuse s to f functions (on H, x2c-TZVPPall with diffuse s and p). The empty orbitals are cut to the natural ones with fillings over about 10⁻⁴, and MP2 adds the rest. The valence is correlated, with the outer core of groups 1 to 12 and the filled d shell of groups 13 and 14. It isn't extrapolated to a complete basis.", "shared_terms": "Every method's value includes the same spin–orbit shift, from two-component X2C with Boettger's screening, in a split-valence basis, with 30% exact and 70% non-collinear Slater exchange, whose spin part is scaled where a transition metal's spin would otherwise change. In tests that scaling itself lowered a state by up to 0.14 eV (2% of an ionisation energy), and which states had it isn't recorded. The shift can also miss much of a degenerate level's lowering, which matters most in small radicals of heavy metals. Adiabatic values and thresholds are for 0 K, with the same unscaled zero-point energies. Vertical ones have none. An affinity is positive where the anion lies below the neutral.", "neutrals_whose_search_was_refined_in_PBE0-D3(BJ)_in_dft": ["CHF2", "CH3"]}, "checks_against_measurements": ["On 58 measured vertical ionisation energies of main-group molecules (all closed-shell, and mostly halides, hydrides and organics), ωB97M-V is off by a mean of 0.14 eV (1.3%), which passes the limit of 3% that was set beforehand, as do its trends. Its mean signed error is -0.7%, and its largest is 0.64 eV. Its differences between related molecules are 8% off, and 123 of the 123 that are clearly not zero have the right sign. The other methods' mean errors are PBE0-D3(BJ) 2.6% on 58, r²SCAN-D4 3.9% on 58, B2GP-PLYP-D3(BJ) 1.5% on 58, CCSD(T) 0.8% on 57.", "On 34 measured adiabatic ionisation energies of main-group molecules (mostly small hydrides, halides and alkyls, and none of Ga, In, Sn or Zn), ωB97M-V is off by a mean of 0.16 eV (1.6%), which passes the limit of 3% that was set beforehand, as do its trends. Its mean signed error is -1.5%, and its largest is 0.49 eV. Its differences between related molecules are 6% off, and 62 of the 63 that are clearly not zero have the right sign. The other methods' mean errors are PBE0-D3(BJ) 2.0% on 52, r²SCAN-D4 2.6% on 52, B2GP-PLYP-D3(BJ) 1.4% on 52, CCSD(T) 0.7% on 52. Cases that ωB97M-V was probably fitted to don't count for it.", "On 16 measured thresholds of dissociative ionisation (of halomethanes, three hydrides and three carbonyls), ωB97M-V is off by a mean of 0.25 eV (2.1%), which passes the limit of 3% that was set beforehand, as do its trends. Its mean signed error is -2.1%, and its largest is 0.86 eV. Its differences between related molecules are 8% off, and 20 of the 21 that are clearly not zero have the right sign. The other methods' mean errors are PBE0-D3(BJ) 0.8% on 16, r²SCAN-D4 2.1% on 16, B2GP-PLYP-D3(BJ) 4.0% on 16, CCSD(T) 1.0% on 14.", "Vertical affinities and the other thresholds have no check of their own."], "check_of_the_search": "120 of these molecules, of up to 25 atoms, were drawn at random and calculated again from other starts, with twice the search. Of 63 main-group ones, 59 kept their ionisation energies and adiabatic affinity within 0.05 eV (about 0.5% of an ionisation energy), and in 1 a value changed by over 0.2 eV or only one search found the ion. Of 57 with a transition metal, 54 kept their ionisation energies and adiabatic affinity within 0.05 eV (about 0.5% of an ionisation energy), and in none a value changed by over 0.2 eV or only one search found the ion.", "check_in_a_second_code": "Psi4 1.11 repeated ωB97M-V's single points for 56 small molecules drawn at random, from its own first guess and with no search for the electronic state. Of 99 adiabatic ionisation energies and affinities, 88 agree within 0.02 eV (about 0.2% of an ionisation energy, or 1% of an affinity), and 9 differ by over 0.1 eV. In 8 of those Psi4's total energies are the higher, as they would be if it stopped in a higher state. The median difference is 0.3 meV. ", "ionisation": {"vertical_ionisation_energy": {"eV": {"ωB97M-V": 12.48, "PBE0-D3(BJ)": 12.32, "r²SCAN-D4": 12.01, "B2GP-PLYP-D3(BJ)": 12.61, "CCSD(T)": 12.83}, "agreement": "They agree on its sign, and span 0.82 eV (7% of ωB97M-V's).", "of_which_eV": {"spin–orbit": 0.0}}, "adiabatic_ionisation_energy": {"eV": {"ωB97M-V": 11.54, "PBE0-D3(BJ)": 11.43, "r²SCAN-D4": 11.25, "B2GP-PLYP-D3(BJ)": 11.6, "CCSD(T)": 11.72}, "agreement": "They agree on its sign, and span 0.47 eV (4% of ωB97M-V's).", "of_which_eV": {"zero-point": -0.1, "spin–orbit": 0.0}}, "the_ion's_relaxation_from_the_neutral's_structure_in_ωB97M-V_eV": -0.84, "the_orbital_that_is_emptied_in_ωB97M-V": {"percent_on": {"F 2p": 47, "C 2p": 32, "H 1s": 17}, "rms_radius_Å": 1.5, "without_that_electron_it_is_a": "doublet"}}, "attachment": {"notes": ["At the neutral's structure, CH3CHF2⁻ isn't bound in these calculations, so no vertical affinity is given.", "No form of CH3CHF2⁻ was found that holds its electron and lies less than 1 eV above CH3CHF2, in ωB97X-D3(BJ) and without zero-point energy."]}, "breaking": {"a_threshold_is": "The least energy that an electron has to bring, for two parts at rest in their lowest forms. An ion can appear later than that, since no barrier or rate of breaking is calculated, and attachment happens only at the molecule's resonances, which aren't calculated either. A negative threshold means that the step gives out energy. To break a bond into neutrals or an ion pair, an electron usually has to excite the molecule first, which can take several eV more than the energy given. Only the breaks that are listed were calculated, and another, such as one within a ligand or the loss of H2 or HX, may need less.", "breaks": [{"parts": [{"species": "CH3CHF", "name": "1-fluoroethyl radical", "spins": {"CH3CHF": "doublet", "CH3CHF⁺": "singlet", "CH3CHF⁻": "singlet"}, "in_ωB97M-V_eV": {"adiabatic ionisation energy": 7.76, "adiabatic electron affinity": 0.09}}, {"species": "F", "name": "fluorine atom", "spins": {"F": "doublet", "F⁺": "triplet", "F⁻": "singlet"}, "in_ωB97M-V_eV": {"adiabatic ionisation energy": 17.43, "adiabatic electron affinity": 3.34}}], "thresholds": [{"bond dissociation energy at 0 K": "CH3CHF2 → CH3CHF + F", "eV": {"ωB97M-V": 5.19, "PBE0-D3(BJ)": 5.02, "r²SCAN-D4": 5.0, "B2GP-PLYP-D3(BJ)": 5.07, "CCSD(T)": 5.17}, "agreement": "They agree on its sign, and span 0.19 eV (4% of ωB97M-V's).", "of_which_eV": {"zero-point": -0.19, "spin–orbit": 0.0}}, {"dissociative ionisation": "e⁻ + CH3CHF2 → CH3CHF⁺ + F + 2 e⁻", "eV": {"ωB97M-V": 12.95, "PBE0-D3(BJ)": 12.93, "r²SCAN-D4": 12.96, "B2GP-PLYP-D3(BJ)": 12.94, "CCSD(T)": 13.06}, "agreement": "They agree on its sign, and span 0.13 eV (1% of ωB97M-V's).", "of_which_eV": {"zero-point": -0.16, "spin–orbit": 0.0}, "dissociation_energy_of_CH3CHF2⁺_into_these_in_ωB97M-V_eV": 1.41}, {"dissociative ionisation": "e⁻ + CH3CHF2 → CH3CHF + F⁺ + 2 e⁻", "eV": {"ωB97M-V": 22.62, "PBE0-D3(BJ)": 22.45, "r²SCAN-D4": 22.53, "B2GP-PLYP-D3(BJ)": 22.44, "CCSD(T)": 22.5}, "agreement": "They agree on its sign, and span 0.18 eV (1% of ωB97M-V's).", "of_which_eV": {"zero-point": -0.19, "spin–orbit": 0.0}, "dissociation_energy_of_CH3CHF2⁺_into_these_in_ωB97M-V_eV": 11.08}, {"dissociative attachment": "e⁻ + CH3CHF2 → CH3CHF⁻ + F", "eV": {"ωB97M-V": 5.1, "PBE0-D3(BJ)": 5.15, "r²SCAN-D4": 5.14, "B2GP-PLYP-D3(BJ)": 5.11, "CCSD(T)": 5.08}, "agreement": "They agree on its sign, and span 0.07 eV (1% of ωB97M-V's).", "of_which_eV": {"zero-point": -0.24, "spin–orbit": 0.0}}, {"dissociative attachment": "e⁻ + CH3CHF2 → CH3CHF + F⁻", "eV": {"ωB97M-V": 1.85, "PBE0-D3(BJ)": 1.8, "r²SCAN-D4": 1.72, "B2GP-PLYP-D3(BJ)": 1.72, "CCSD(T)": 1.83}, "agreement": "They agree on its sign, and span 0.13 eV (7% of ωB97M-V's).", "of_which_eV": {"zero-point": -0.19, "spin–orbit": 0.0}}, {"ion pair": "e⁻ + CH3CHF2 → CH3CHF⁺ + F⁻ + e⁻", "eV": {"ωB97M-V": 9.61, "PBE0-D3(BJ)": 9.71, "r²SCAN-D4": 9.67, "B2GP-PLYP-D3(BJ)": 9.58, "CCSD(T)": 9.72}, "agreement": "They agree on its sign, and span 0.14 eV (1% of ωB97M-V's).", "of_which_eV": {"zero-point": -0.16, "spin–orbit": 0.0}}]}, {"parts": [{"species": "CHF2", "name": "difluoromethyl radical", "spins": {"CHF2": "doublet", "CHF2⁺": "singlet", "CHF2⁻": "singlet"}, "in_ωB97M-V_eV": {"adiabatic ionisation energy": 8.59, "adiabatic electron affinity": 0.75}}, {"species": "CH3", "name": "methyl radical", "spins": {"CH3": "doublet", "CH3⁺": "singlet", "CH3⁻": "singlet"}, "in_ωB97M-V_eV": {"adiabatic ionisation energy": 9.74, "adiabatic electron affinity": 0.05}}], "thresholds": [{"bond dissociation energy at 0 K": "CH3CHF2 → CHF2 + CH3", "eV": {"ωB97M-V": 4.14, "PBE0-D3(BJ)": 3.98, "r²SCAN-D4": 3.76, "B2GP-PLYP-D3(BJ)": 4.0, "CCSD(T)": 4.11}, "agreement": "They agree on its sign, and span 0.38 eV (9% of ωB97M-V's).", "of_which_eV": {"zero-point": -0.32, "spin–orbit": 0.0}}, {"dissociative ionisation": "e⁻ + CH3CHF2 → CHF2⁺ + CH3 + 2 e⁻", "eV": {"ωB97M-V": 12.74, "PBE0-D3(BJ)": 12.76, "r²SCAN-D4": 12.59, "B2GP-PLYP-D3(BJ)": 12.71, "CCSD(T)": 12.78}, "agreement": "They agree on its sign, and span 0.19 eV (1% of ωB97M-V's).", "of_which_eV": {"zero-point": -0.27, "spin–orbit": 0.0}, "dissociation_energy_of_CH3CHF2⁺_into_these_in_ωB97M-V_eV": 1.2}, {"dissociative ionisation": "e⁻ + CH3CHF2 → CHF2 + CH3⁺ + 2 e⁻", "eV": {"ωB97M-V": 13.88, "PBE0-D3(BJ)": 13.97, "r²SCAN-D4": 13.91, "B2GP-PLYP-D3(BJ)": 13.78, "CCSD(T)": 13.92}, "agreement": "They agree on its sign, and span 0.19 eV (1% of ωB97M-V's).", "of_which_eV": {"zero-point": -0.28, "spin–orbit": 0.0}, "dissociation_energy_of_CH3CHF2⁺_into_these_in_ωB97M-V_eV": 2.34}, {"dissociative attachment": "e⁻ + CH3CHF2 → CHF2⁻ + CH3", "eV": {"ωB97M-V": 3.39, "PBE0-D3(BJ)": 3.51, "r²SCAN-D4": 3.29, "B2GP-PLYP-D3(BJ)": 3.41, "CCSD(T)": 3.4}, "agreement": "They agree on its sign, and span 0.22 eV (6% of ωB97M-V's).", "of_which_eV": {"zero-point": -0.39, "spin–orbit": 0.0}}, {"dissociative attachment": "e⁻ + CH3CHF2 → CHF2 + CH3⁻", "eV": {"ωB97M-V": 4.09, "PBE0-D3(BJ)": 4.05, "r²SCAN-D4": 3.89, "B2GP-PLYP-D3(BJ)": 4.05, "CCSD(T)": 4.06}, "agreement": "They agree on its sign, and span 0.20 eV (5% of ωB97M-V's).", "of_which_eV": {"zero-point": -0.35, "spin–orbit": 0.0}}, {"ion pair": "e⁻ + CH3CHF2 → CHF2⁺ + CH3⁻ + e⁻", "eV": {"ωB97M-V": 12.68, "PBE0-D3(BJ)": 12.84, "r²SCAN-D4": 12.72, "B2GP-PLYP-D3(BJ)": 12.76, "CCSD(T)": 12.73}, "agreement": "They agree on its sign, and span 0.16 eV (1% of ωB97M-V's).", "of_which_eV": {"zero-point": -0.3, "spin–orbit": 0.0}}]}, {"parts": [{"species": "CHF2CH2", "name": "2,2-difluoroethyl radical", "spins": {"CHF2CH2": "doublet", "CHF2CH2⁺": "singlet", "CHF2CH2⁻": "singlet"}, "in_ωB97M-V_eV": {"adiabatic ionisation energy, to CHF2CH2⁺ (rearranged)": 7.45, "adiabatic electron affinity, to CHF2CH2⁻ (as loosely held pieces)": 1.89}, "notes": ["CHF2CH2⁺ has 1 stretched or broken C–H bond (2.04 Å) and 1 new C–H contact at a bonding distance (1.10 Å).", "CHF2CH2⁻ has 1 stretched or broken C–F bond (2.73 Å). Without the long bond, its pieces are C2H3F (Hirshfeld charge -0.30) and F (Hirshfeld charge -0.70)."]}, {"species": "H", "name": "hydrogen atom", "spins": {"H": "doublet", "H⁺": "singlet", "H⁻": "singlet"}, "in_ωB97M-V_eV": {"adiabatic ionisation energy": 13.45, "adiabatic electron affinity": 0.76}}], "thresholds": [{"bond dissociation energy at 0 K": "CH3CHF2 → CHF2CH2 + H", "eV": {"ωB97M-V": 4.44, "PBE0-D3(BJ)": 4.3, "r²SCAN-D4": 4.22, "B2GP-PLYP-D3(BJ)": 4.36, "CCSD(T)": 4.45}, "agreement": "They agree on its sign, and span 0.23 eV (5% of ωB97M-V's).", "of_which_eV": {"zero-point": -0.41, "spin–orbit": 0.0}}, {"dissociative ionisation": "e⁻ + CH3CHF2 → CHF2CH2⁺ (rearranged) + H + 2 e⁻", "eV": {"ωB97M-V": 11.89, "PBE0-D3(BJ)": 11.84, "r²SCAN-D4": 11.81, "B2GP-PLYP-D3(BJ)": 11.94, "CCSD(T)": 12.06}, "agreement": "They agree on its sign, and span 0.25 eV (2% of ωB97M-V's).", "of_which_eV": {"zero-point": -0.34, "spin–orbit": 0.0}, "dissociation_energy_of_CH3CHF2⁺_into_these_in_ωB97M-V_eV": 0.36}, {"dissociative ionisation": "e⁻ + CH3CHF2 → CHF2CH2 + H⁺ + 2 e⁻", "eV": {"ωB97M-V": 17.89, "PBE0-D3(BJ)": 17.94, "r²SCAN-D4": 17.83, "B2GP-PLYP-D3(BJ)": 17.94, "CCSD(T)": 18.05}, "agreement": "They agree on its sign, and span 0.22 eV (1% of ωB97M-V's).", "of_which_eV": {"zero-point": -0.41, "spin–orbit": 0.0}, "dissociation_energy_of_CH3CHF2⁺_into_these_in_ωB97M-V_eV": 6.36}, {"dissociative attachment": "e⁻ + CH3CHF2 → CHF2CH2⁻ (as loosely held pieces) + H", "eV": {"ωB97M-V": 2.55, "PBE0-D3(BJ)": 2.6, "r²SCAN-D4": 2.57, "B2GP-PLYP-D3(BJ)": 2.45, "CCSD(T)": 2.51}, "agreement": "They agree on its sign, and span 0.15 eV (6% of ωB97M-V's).", "of_which_eV": {"zero-point": -0.46, "spin–orbit": 0.0}}, {"dissociative attachment": "e⁻ + CH3CHF2 → CHF2CH2 + H⁻", "eV": {"ωB97M-V": 3.68, "PBE0-D3(BJ)": 3.72, "r²SCAN-D4": 3.55, "B2GP-PLYP-D3(BJ)": 3.85, "CCSD(T)": 3.73}, "agreement": "They agree on its sign, and span 0.30 eV (8% of ωB97M-V's).", "of_which_eV": {"zero-point": -0.41, "spin–orbit": 0.0}}, {"ion pair": "e⁻ + CH3CHF2 → CHF2CH2⁺ (rearranged) + H⁻ + e⁻", "eV": {"ωB97M-V": 11.13, "PBE0-D3(BJ)": 11.26, "r²SCAN-D4": 11.14, "B2GP-PLYP-D3(BJ)": 11.43, "CCSD(T)": 11.34}, "agreement": "They agree on its sign, and span 0.30 eV (3% of ωB97M-V's).", "of_which_eV": {"zero-point": -0.34, "spin–orbit": 0.0}}]}, {"parts": [{"species": "CH3CF2", "name": "1,1-difluoroethyl radical", "spins": {"CH3CF2": "doublet", "CH3CF2⁺": "singlet", "CH3CF2⁻": "singlet"}, "in_ωB97M-V_eV": {"adiabatic ionisation energy": 7.62, "adiabatic electron affinity": 0.76}}, {"species": "H", "name": "hydrogen atom", "spins": {"H": "doublet", "H⁺": "singlet", "H⁻": "singlet"}, "in_ωB97M-V_eV": {"adiabatic ionisation energy": 13.45, "adiabatic electron affinity": 0.76}}], "thresholds": [{"bond dissociation energy at 0 K": "CH3CHF2 → CH3CF2 + H", "eV": {"ωB97M-V": 4.27, "PBE0-D3(BJ)": 4.07, "r²SCAN-D4": 4.02, "B2GP-PLYP-D3(BJ)": 4.18, "CCSD(T)": 4.29}, "agreement": "They agree on its sign, and span 0.27 eV (6% of ωB97M-V's).", "of_which_eV": {"zero-point": -0.37, "spin–orbit": 0.0}}, {"dissociative ionisation": "e⁻ + CH3CHF2 → CH3CF2⁺ + H + 2 e⁻", "eV": {"ωB97M-V": 11.89, "PBE0-D3(BJ)": 11.84, "r²SCAN-D4": 11.81, "B2GP-PLYP-D3(BJ)": 11.93, "CCSD(T)": 12.06}, "agreement": "They agree on its sign, and span 0.25 eV (2% of ωB97M-V's).", "of_which_eV": {"zero-point": -0.34, "spin–orbit": 0.0}, "dissociation_energy_of_CH3CHF2⁺_into_these_in_ωB97M-V_eV": 0.35}, {"dissociative ionisation": "e⁻ + CH3CHF2 → CH3CF2 + H⁺ + 2 e⁻", "eV": {"ωB97M-V": 17.72, "PBE0-D3(BJ)": 17.71, "r²SCAN-D4": 17.62, "B2GP-PLYP-D3(BJ)": 17.76, "CCSD(T)": 17.9}, "agreement": "They agree on its sign, and span 0.28 eV (2% of ωB97M-V's).", "of_which_eV": {"zero-point": -0.37, "spin–orbit": 0.0}, "dissociation_energy_of_CH3CHF2⁺_into_these_in_ωB97M-V_eV": 6.19}, {"dissociative attachment": "e⁻ + CH3CHF2 → CH3CF2⁻ + H", "eV": {"ωB97M-V": 3.51, "PBE0-D3(BJ)": 3.6, "r²SCAN-D4": 3.53, "B2GP-PLYP-D3(BJ)": 3.57, "CCSD(T)": 3.57}, "agreement": "They agree on its sign, and span 0.09 eV (3% of ωB97M-V's).", "of_which_eV": {"zero-point": -0.44, "spin–orbit": 0.0}}, {"dissociative attachment": "e⁻ + CH3CHF2 → CH3CF2 + H⁻", "eV": {"ωB97M-V": 3.51, "PBE0-D3(BJ)": 3.49, "r²SCAN-D4": 3.34, "B2GP-PLYP-D3(BJ)": 3.67, "CCSD(T)": 3.57}, "agreement": "They agree on its sign, and span 0.33 eV (9% of ωB97M-V's).", "of_which_eV": {"zero-point": -0.37, "spin–orbit": 0.0}}, {"ion pair": "e⁻ + CH3CHF2 → CH3CF2⁺ + H⁻ + e⁻", "eV": {"ωB97M-V": 11.12, "PBE0-D3(BJ)": 11.25, "r²SCAN-D4": 11.13, "B2GP-PLYP-D3(BJ)": 11.42, "CCSD(T)": 11.33}, "agreement": "They agree on its sign, and span 0.30 eV (3% of ωB97M-V's).", "of_which_eV": {"zero-point": -0.34, "spin–orbit": 0.0}}]}], "notes": ["In ωB97M-V the lowest dissociative ionisation here is e⁻ + CH3CHF2 → CH3CF2⁺ + H + 2 e⁻, at 11.89 eV. It's the lowest in the other methods too.", "In ωB97M-V the lowest dissociative attachment here is e⁻ + CH3CHF2 → CH3CHF + F⁻, at 1.85 eV. It's the lowest in the other methods too."]}, "structures": [{"species": "CH3CHF2", "spin": "singlet", "starts_relaxed": {"by the learned potential": 24, "by DFT": 3}, "in_ωB97X-D3(BJ)": {"parts": [{"part": "CH3", "count": 1, "distances_Å": {"C–H": [1.091, 1.091, 1.091]}, "Hirshfeld_charge_e": 0.05}, {"part": "CH", "count": 1, "distances_Å": {"C–C": 1.504, "C–H": 1.094}, "Hirshfeld_charge_e": 0.17}, {"part": "F", "count": 2, "distances_Å": {"C–F": 1.368}, "Hirshfeld_charge_e": -0.11}], "zero_point_energy_eV": 1.658, "harmonic_wavenumbers_cm⁻¹": "239 387 470 573 884 962 1157 1161 1171 1393 1396 1450 1489 1491 3082 3099 3169 3172", "atoms_Å": "C 0.000 0.000 0.000; C -1.482 -0.216 -0.136; F -2.106 0.021 1.059; F -2.007 0.666 -1.040; H 0.187 1.026 0.320; H 0.406 -0.691 0.740; H 0.487 -0.176 -0.961; H -1.764 -1.223 -0.459"}}, {"species": "CH3CHF2⁺", "spin": "doublet", "⟨S²⟩_in_ωB97M-V": 0.75, "starts_relaxed": {"by the learned potential": 38, "by DFT": 8}, "in_ωB97X-D3(BJ)": {"parts": [{"part": "CH3", "count": 1, "distances_Å": {"C–H": [1.088, 1.088, 1.09]}, "Hirshfeld_charge_e": 0.43, "Hirshfeld_spin": 0.45}, {"part": "CH", "count": 1, "distances_Å": {"C–C": 1.862, "C–H": 1.104}, "Hirshfeld_charge_e": 0.44, "Hirshfeld_spin": 0.31}, {"part": "F", "count": 2, "distances_Å": {"C–F": 1.282}, "Hirshfeld_charge_e": 0.06, "Hirshfeld_spin": 0.12}], "zero_point_energy_eV": 1.555, "harmonic_wavenumbers_cm⁻¹": "185 273 340 404 614 740 754 1102 1256 1265 1274 1405 1422 1449 3026 3075 3239 3253", "atoms_Å": "C 0.000 0.000 0.000; C -1.833 -0.268 -0.183; F -2.319 -0.082 0.989; F -2.215 0.591 -1.055; H -0.046 1.038 0.330; H 0.246 -0.749 0.750; H 0.340 -0.183 -1.017; H -1.752 -1.316 -0.523"}}], "run_times": ["search over shapes, conformers and spins, with the learned potential OrbMol-v2, 4 runs (7 to 8 atoms): 15 to 21 s each on 4 vCPUs (AMD EPYC).", "ωB97X-D3(BJ) relaxations of a neutral species, with its vibrations, and its single points in four functionals and with spin–orbit coupling, and its ions at that structure, its Hartree–Fock orbitals and its dipole in small fields, in PySCF, 8 runs (1 to 8 atoms): 6 to 297 s each on 4 vCPUs (AMD EPYC).", "CCSD(T) in a quadruple-zeta basis, in PySCF, 8 runs (7 to 8 atoms): 28 to 229 s each on 8 vCPUs (AMD EPYC, Intel Xeon).", "search over the ions' shapes, conformers and spins, with the learned potential OrbMol-v2, 6 runs (4 to 8 atoms): 22 to 53 s each on 4 vCPUs (AMD EPYC, Intel Xeon).", "ωB97X-D3(BJ) relaxations of a cation, with its vibrations, and its single points in four functionals and with spin–orbit coupling, in PySCF, 8 runs (1 to 8 atoms): 4 to 365 s each on 4 vCPUs (AMD EPYC, Intel Xeon).", "ωB97X-D3(BJ) relaxations of an anion, in PySCF (8 atoms): 145 s on 4 vCPUs (Intel Xeon).", "CCSD(T) in a quadruple-zeta basis, in PySCF, 15 runs (1 to 7 atoms): 4 to 120 s each on 4 vCPUs (AMD EPYC).", "ωB97X-D3(BJ) relaxations of an anion, with its vibrations, and its single points in four functionals and with spin–orbit coupling, in PySCF, 7 runs (1 to 7 atoms): 4 to 357 s each on 4 vCPUs (AMD EPYC, Intel Xeon)."]}